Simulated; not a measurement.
{"formula": "Ca4ZnO5", "space_group": "I4", "property": "band gap", "method": {"name": "HSE06, without phonons or spin–orbit coupling, but for the values that name the coupling", "program": "dft"}, "notes": ["HSE06's band edges were sought on its k-mesh, at points where the ground state's bands lie at or near their edges, and where its own levels pointed to a narrower gap. So a place that symmetry doesn't fix is usually taken from those bands, and is only rough.", "Coordinates of k are in the reciprocal axes of the conventional cell."], "structure": {"cell": {"a": 7.385, "c": 4.776}, "sites": [["Ca", "8c", 0.1011, 0.2965, 0], ["Zn", "2a", 0, 0, 0.4659], ["O", "2a", 0, 0, 0.0358], ["O", "8c", 0.0942, 0.2891, 0.5036]], "relaxed_in": "r²SCAN", "starting_structure": "a calculated one from the Alexandria database"}, "values": {"band_gap_eV": 4.88, "gap_type": "indirect", "valence_top_at": "near k = (0.27, 0.18, 0)", "conduction_bottom_at": "Γ", "least_direct_gap_eV": 4.92, "least_direct_gap_at": "Γ", "band_gap_with_spin_orbit_eV": 4.88}, "ground_state": {"method": "r²SCAN", "program": "dft", "energy_above_hull_meV_per_atom": 61, "band_gap_eV": 3.88, "magnetic_order": "none"}, "notes_on_the_results": {"notes": ["At their nearest, the two edges' k-points lie 0.28 Å⁻¹ apart.", "Spin–orbit coupling doesn't change the gap in r²SCAN on this structure, and so is taken not to change HSE06's."], "on_the_method": {"known_error": "In our tests on crystals other than halides to which it gave 4 to 6 eV, HSE06 missed 14 measured band gaps by 0.4 eV on average, nearly always too narrow, and 28 edges of absorption by as much, either way."}}, "run_times": {"this_property": ["HSE06 single point with band energies (10 atoms, 45 k-points, bands at 3 k-points): 13 s on 16 vCPUs (Intel Xeon).", "r²SCAN+SOC single point with band energies (10 atoms, 81 k-points, with a search for the band edges over many further k-points): 18 s on 16 vCPUs (AMD EPYC).", "Together these used 8.3 vCPU-minutes.", "Of these, the runs added for a study of the band edges with spin–orbit coupling (methods run: r²SCAN+SOC) used 4.8 vCPU-minutes.", "A calculation may also rest on runs that weren't added for it."]}}